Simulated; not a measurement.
{"formula": "Cu", "space_group": "Fm-3m", "property": "relaxed structure and ground state", "method": {"name": "r²SCAN+D4", "program": "dft", "in_general": "The crystal is relaxed with density functional theory in a plane-wave PAW code, using r²SCAN+D4, with spin. That is r²SCAN, a meta-GGA functional, with the D4 correction for dispersion forces. DFT starts from a learned potential's guess (PET-MAD or PET-OMat) where that lies near the starting structure, and from the starting structure too where the guess goes far. A few collinear magnetic orders are tried wherever a moment survives, and the relaxation keeps the starting symmetry unless such an order lowers it. All this is at 0 K, for perfectly ordered crystals, without zero-point energy, spin–orbit coupling or a Hubbard U. D4 adds an attraction between pairs of atoms, whose strength goes by their elements, their numbers of neighbours and their estimated charges, and a term for triples. For many elements the pairs' strength can change abruptly with the number of neighbours, which put steps of up to 40 meV per atom in the energies of their measured crystals as we scaled the cells. Such steps turned up with Be, Na, Mg, K, Ca, Cr, Mn, Fe, Co, Ni, Rb, Sr, Tc, Ru, Pd, In, Sn, Cs, Ba, Eu, Re, Os, Tl and Pb, though seldom with some of them. Smaller ones, of up to about 7 meV per atom, also turned up with some of the other elements, most often Mo and W."}, "values": {"volume_Å3_per_atom": 11.28, "density_g_per_cm3": 9.35, "formation_energy_eV_per_atom": 0.0, "band_gap_eV": 0.0, "magnetic_order": "none"}, "structure": {"cell": {"a": 3.56}, "sites": [["Cu", "4a", 0, 0, 0]], "relaxed_in": "r²SCAN+D4", "starting_structure": "a measured one from the Crystallography Open Database", "before_relaxation": {"space_group": "Fm-3m", "cell": {"a": 3.613}, "sites": [["Cu", "4a", 0, 0, 0]]}}, "measured": ["Measured at 293 K: a = 3.613 Å (Suh et al., Journal of Materials Science, 1988; COD 9013014). The relaxed volume is 4.3% smaller."], "notes_on_the_results": {"notes": ["Relaxed Cu: space group Fm-3m, 1 atom in the primitive cell, 11.28 Å³ per atom, 9.35 g/cm³", "Neighbours: Cu has 12 Cu at 2.52 Å [cuboctahedron].", "Formation energy: 0.000 eV per atom, from fcc Cu (space group Fm-3m).", "Magnetism: no moments. No lower state came from starting with parallel spins.", "Band gap (r²SCAN+D4): none, so it is a metal. The density of states at the Fermi level, averaged over about 0.1 eV, is 0.28 per eV per atom."]}, "run_times": {"this_calculation": ["r²SCAN+D4 single point, 3 runs (1 atom): from 1 s (9×9×9 k-mesh, spin-polarised) to 2 s (17×17×17 k-mesh, spin-polarised, light settings) on 4 vCPUs (AMD EPYC), summing to 4 s.", "r²SCAN+D4 relaxation, 2 runs (1 atom): 5 s (20×20×20 k-mesh, 5 steps) and 5 s (26×26×26 k-mesh, 4 steps) on 4 vCPUs (AMD EPYC).", "r²SCAN+D4 single point with band energies (1 atom, 16×16×16 k-mesh, bands at 515 k-points): 2 s on 4 vCPUs (AMD EPYC).", "Together these used 64 vCPU-seconds."]}}